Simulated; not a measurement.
{"formula": "FeNi2CuN", "space_group": "P4/mmm", "property": "Bader charges", "method": {"name": "r²SCAN, with Bader's analysis of the density", "program": "our DFT code", "known_error": "In our tests on over 100 crystals, our DFT code's and VASP's mean charges of an element differed by 0.01 e in the median, and by about 0.3 e at most, in perchlorates, where our DFT code's match a calculation with all the electrons."}, "notes": ["A Bader charge is not an oxidation state: in a salt it's usually smaller, and in an alloy it also counts how the atoms share the space.", "Our own script averages the atoms' charges, and gives any maximum of the density on a bond between two like atoms of a non-metal or metalloid to those atoms.", "Electrons between the atoms, as in an electride, count as an atom's unless the density has a maximum there.", "The remaining notes are on the crystal's structure and ground state.", "r²SCAN can give a metal moments that are too large, or that the real one lacks, and can choose the wrong order."], "caution": "The crystal's structure or ground state is in some doubt; see the notes after the results.", "values": {"mean_charges_e": {"Fe": 0.79, "Ni": 0.32, "Cu": -0.08, "N": -1.34}, "mean_basin_volumes_Å3": {"Fe": 10.2, "Ni": 10.7, "Cu": 12.8, "N": 7.8}}, "structure": {"cell": {"a": 3.726, "c": 3.762}, "sites": [["Fe", "1a", 0, 0, 0], ["Ni", "2e", 0, 0.5, 0.5], ["Cu", "1c", 0.5, 0.5, 0], ["N", "1b", 0, 0, 0.5]], "relaxed_in": "r²SCAN", "starting_structure": "a calculated one from the Alexandria database"}, "ground_state": {"method": "r²SCAN", "program": "our DFT code", "energy_above_hull_meV_per_atom": 55, "magnetic_order": "antiferromagnetic", "kind_of_order_is_decided_in_this_method": false}, "notes_on_the_results": {"notes": ["The remaining notes are on the crystal's structure and ground state.", "The magnetic order is undecided, since the lowest states are too close to rank with confidence."]}, "run_times": {"this_property": ["Our DFT code, r²SCAN single point with Bader charges (10 atoms, 980 k-points, spin-polarised): 23 s on 16 vCPUs (AMD EPYC)."]}}